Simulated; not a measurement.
{"formula": "Rb2NiOs3O12", "space_group": "C2", "property": "band gap", "method": {"name": "HSE06, without phonons or spin–orbit coupling", "program": "dft", "known_error": "In our tests on 44 magnetic insulators of 3d metals, HSE06 missed the measured gap, mostly an edge of absorption, by 0.7 eV on average, and was usually too wide."}, "notes": ["Whether the gap is direct is judged in the zone of the magnetic cell, which is twice as large as the crystal's primitive cell and folds its bands.", "HSE06 with spin–orbit coupling isn't set up here for magnets.", "Spin–orbit coupling, which is left out, may change this gap.", "The remaining notes are on the crystal's structure and ground state.", "Without a U, r²SCAN can turn an insulating oxide or halide with moments into a metal.", "r²SCAN can give a metal moments that are too large, or that the real one lacks, and can choose the wrong order."], "caution": "Some of these results are doubtful; see the notes after them.", "structure": {"cell": {"a": 11.972, "b": 7.264, "c": 7.009, "beta": 123.06}, "sites": [["Rb", "4c", 0.1277, 0, 0.3897], ["Ni", "2a", 0, 0.4645, 0], ["Os", "2b", 0, 0.4977, 0.5], ["Os", "4c", 0.246, 0.7469, 0.0014], ["O", "4c", 0.0666, 0.4653, 0.3255], ["O", "4c", 0.118, 0.6871, 0.6761], ["O", "4c", 0.128, 0.6576, 0.0578], ["O", "4c", 0.1315, 0.2694, 0.0677], ["O", "4c", 0.1334, 0.3078, 0.693], ["O", "4c", 0.1794, 0.983, 0.9207]], "relaxed_in": "r²SCAN", "starting_structure": "a calculated one from the Alexandria database"}, "values": {"band_gap_eV": 0.65, "gap_type": "indirect", "least_direct_gap_eV": 0.7, "band_gap_with_spin_orbit_eV": null}, "ground_state": {"method": "r²SCAN", "program": "dft", "energy_above_hull_meV_per_atom": 18, "band_gap_eV": 0.0, "band_gap_with_spin_orbit_eV": 0.0, "magnetic_order": "antiferromagnetic", "kind_of_order_is_decided_in_this_method": false}, "notes_on_the_results": {"notes": ["HSE06 can hold up moments and open a false gap in a compound of a 4d or 5d metal that is really a metal, as many ruthenates and molybdates are.", "The structure was relaxed as a metal's, since r²SCAN leaves it no gap.", "The remaining notes are on the crystal's structure and ground state.", "The crystal's relaxation began in space group R-3m with 18 atoms in the primitive cell, and didn't keep that symmetry.", "The magnetic order is undecided, since the orders that were compared may have ended in different structures or states.", "Against the structure on which the magnetic orders were first compared, the lowest one's relaxation strains the crystal by up to 1.5% and shifts atoms by up to 0.16 Å."]}, "run_times": {"this_property": ["HSE06 single point with band energies, 3 runs (36 atoms, 36 k-points, spin-polarised): from 4.3 min (bands at 5 k-points) to 5.0 min (bands at 10 k-points) on 32 vCPUs (Intel Xeon), summing to 14 min.", "PBEsol+U single point, 2 runs (36 atoms, 4 k-points, spin-polarised): 18 to 22 s each on 4 vCPUs (Intel Xeon).", "PBEsol+U search for the lowest filling of the orbitals (36 atoms, 4 k-points, spin-polarised, light settings): 4.1 min on 4 vCPUs (Intel Xeon).", "Together these used 7.8 vCPU-hours."]}}